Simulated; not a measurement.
{"material": "amorphous Ge₂₆Se₄₃Te₃₁", "nominal_atomic_percent": {"Ge": 26.0, "Se": 43.0, "Te": 31.0}, "how_its_cells_were_made": "A learned potential (a NEP) cooled 6 melts of about 100 atoms (starting temperature 1200 K) at 0.7 K/ps, under 0.3 GPa, and another, PET-MAD, annealed them. VASP, in r²SCAN+rVV10 without spin, then relaxed each glass's atoms and volume at 0 K. The melts were cooled under a load, which was chosen to bring six trial glasses near their measured densities. So fast a quench leaves more disorder than a real glass has, and the composition may really crystallise or unmix.", "cell": "Number 5 of 6. One cell's values scatter about the glass's.", "atoms_in_the_cell": {"Ge": 26, "Se": 43, "Te": 31}, "structure": {"method": "A learned potential's quench, last relaxed in r²SCAN+rVV10 by our DFT code.", "cubic_cell_side_angstrom": 14.932, "positions_angstrom": {"Ge": [[14.93, 7.35, 11.8], [6.62, 3.08, 5.6], [12.26, 10.47, 0.61], [13.95, 0.15, 9.51], [1.85, 1.39, 0.74], [6.33, 14.18, 13.42], [2.77, 5.57, 13.21], [1.66, 11.1, 4.61], [6.74, 8.45, 8.45], [2.99, 13.71, 12.08], [5.86, 13.71, 1.58], [13.27, 2.21, 0.11], [4.7, 2.08, 2.82], [8.96, 0.73, 7.31], [11.24, 13.71, 1.95], [0.26, 4.65, 6.17], [9.95, 14.38, 4.7], [1.68, 13.12, 7.85], [5.17, 6.98, 0.44], [10.49, 4.67, 14.4], [12.06, 1.09, 11.72], [3.8, 3.94, 5.77], [4.8, 6.32, 10.34], [7.16, 14.26, 10.4], [7.5, 11.42, 8.4], [14.04, 7.53, 8.71]], "Se": [[4.11, 2.18, 0.51], [4.03, 3.66, 12.56], [4.7, 14.67, 3.4], [11.16, 0.51, 6.45], [8.4, 3.03, 7.13], [0.37, 3.29, 0.81], [2.37, 5.17, 7.16], [2.63, 13.05, 5.67], [0.86, 1.66, 9.68], [13.56, 5.41, 7.72], [8.1, 6.52, 8.62], [7.67, 12.7, 12.12], [4.5, 7.71, 8.44], [7.81, 14.27, 5.76], [10.47, 12.08, 0.36], [1.49, 0.19, 2.82], [11.28, 3.11, 1.09], [4.53, 13.1, 14.54], [0.52, 5.18, 12.61], [14.26, 13.61, 7.68], [4.74, 1.83, 6.41], [9.83, 0.57, 2.64], [6.83, 9.99, 6.61], [13.31, 2.81, 12.74], [7.45, 0.12, 0.37], [2.99, 3.6, 3.58], [13.23, 13.97, 11.48], [7.17, 9.94, 10.25], [14.44, 11.93, 4.01], [0.32, 5.57, 3.99], [9.17, 0.31, 9.64], [9.8, 12.01, 8.15], [2.92, 6.14, 0.56], [12.26, 1.84, 9.44], [5.88, 7.37, 2.69], [11.13, 12.46, 4.03], [6.93, 2.86, 3.23], [5.83, 0.83, 11.69], [5.99, 13.3, 8.58], [5.76, 5.25, 5.97], [3.62, 7.48, 12.07], [1.23, 7.68, 9.78], [6.46, 5.23, 14.31]], "Te": [[0.44, 8.74, 14.01], [13.91, 11.01, 13.61], [12.43, 6.5, 14.26], [9.58, 5.01, 3.88], [13.36, 14.52, 0.53], [13.26, 9.9, 2.98], [1.48, 8.95, 6.06], [1.15, 11.91, 11.33], [13.86, 9.64, 7.13], [2.83, 0.11, 9.35], [11.7, 3.66, 5.1], [9.85, 0.9, 13.04], [10.68, 8.38, 0.43], [12.69, 5.88, 3.73], [14.19, 1.16, 3.65], [3.53, 7.89, 3.55], [7.31, 6.36, 11.09], [11.21, 8.31, 5.96], [6.93, 11.68, 2.78], [14.93, 2.04, 6.14], [7.56, 10.39, 0.45], [2.38, 10.99, 9.08], [1.15, 0.23, 13.43], [8.65, 7.14, 5.38], [3.62, 4.04, 10.07], [10.64, 9.59, 8.35], [5.3, 9.33, 14.24], [12.52, 7.35, 10.86], [8.51, 5.82, 0.84], [9.22, 3.46, 12.41], [2.93, 10.37, 2.46]]}}, "density": {"method": "The volume that VASP's r²SCAN+rVV10 gave after the learned potential's quench.", "known_error": "It was about 4% under the measured density in 32 chalcogenide glasses and films.", "g_per_cm3": 4.61}, "thermal_conductivity": {"method": "Calculated by the harmonic theory of Allen and Feldman, in r²SCAN+rVV10 without spin, by our plane-wave PAW DFT code. That relaxed the cell's atoms again at its volume, to 0.003 eV/Å, and found its force constants by perturbation theory, at 300 eV and Γ. They were interpolated to 4×4×4 wavevectors, with the long-ranged forces of the Born charges. A mode's diffusivity sums its couplings to the others by the heat flux, and we gave that sum's delta function a Gaussian's standard deviation of 0.34 meV, which is four spacings of the lower half of the modes. The modes have Bose–Einstein statistics, and the structure is frozen at every temperature. Anharmonicity, the long free paths of sound waves, any electrons' heat and a film's interfaces are left out.", "known_error": "It usually reads low, and it failed its check on changes. For about 35 chalcogenide glasses and films at room temperature, it gave a median of about 0.75 of the measured value, and 0.6 to 1.15 for eight in ten. Most bulk selenides read about 0.7, as did Ge₂Sb₂Te₅, the best-measured film, while one laboratory's films and two Te-rich glasses mostly read high. It followed the changes among bulk Ge–Ga–Se glasses, but among like tellurides it did worse than assuming none. Other temperatures are unchecked, and many such glasses soften or crystallise below 600 K.", "at_300_k_w_per_m_k": 0.13, "along_x_y_and_z_at_300_k_w_per_m_k": [0.136, 0.108, 0.147], "by_temperature_w_per_m_k": {"100 K": 0.12, "150 K": 0.126, "200 K": 0.128, "250 K": 0.13, "300 K": 0.13, "400 K": 0.131, "500 K": 0.131, "600 K": 0.132}}, "dielectric_response": {"method": "Perturbation theory in r²SCAN+rVV10 by our DFT code, on one shifted k-point, with the ions' part from the harmonic modes at Γ. One soft mode can dominate that part in a cell.", "known_error": "These weren't checked against measurements, and defect levels in a quenched cell's gap can inflate them. In 99 chalcogenide cells the electronic constant was a median 6% above that of a method in VASP, and the static one 9%. In this cell, the program warned that the k-points may be too few for this response.", "electronic_dielectric_constant": 8.86, "static_dielectric_constant": 13.2, "mean_born_charges_e": {"Ge": 2.38, "Se": -1.32, "Te": -0.17}}, "run_times": ["r²SCAN+rVV10 relaxation, perturbation theory with a field and Allen–Feldman sums in our DFT code (100 atoms): 3,488 s on 16 vCPUs (AMD EPYC)."]}